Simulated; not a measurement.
{"formula": "Hf3Zr5N2", "space_group": "Ibam", "property": "optical response and colour of a metal", "method": {"name": "r²SCAN", "program": "dft", "known_error": "In our tests on 21 metals, its reflectance near 633 nm missed the measured one by 4 percentage points in the median, but by 19 to 28 in copper, TiN and AuAl₂, and in an earlier test by 38 in VN."}, "notes": ["The spectrum is that of independent particles, without local fields or spin–orbit coupling. The free electrons' damping isn't calculated, but taken as 0.1 eV. The transitions between bands are smeared by 0.1 eV, and their lifetimes, which would smooth peaks and dips, are left out.", "A reflectance is a flat surface's at normal incidence, and the colour is that of its mirror reflection in daylight. They and ε are means over polarisations. The film is free-standing and has that mean ε, and the sunlight is AM1.5G. The sphere is far smaller than the wavelength, and a value for a range is a mean over photon energy.", "The lowest plasmon is taken as the first energy at which ε₁ rises through zero with an ε₂ under 2, or under 5 if that zero is sharp. The strongest peak of energy loss can lie far higher. Over 8 eV ε₁ often grazes zero, so the plasmon can be many eV wide, and another zero could have counted. Its energy hasn't been tested against measurement."], "structure": {"cell": {"a": 8.707, "b": 13.241, "c": 6.514}, "sites": [["Hf", "4a", 0, 0, 0.25], ["Hf", "8j", 0.2442, 0.3754, 0], ["Zr", "4b", 0.5, 0, 0.25], ["Zr", "8g", 0, 0.2407, 0.25], ["Zr", "8j", 0.2437, 0.6243, 0], ["N", "8j", 0.0032, 0.882, 0]], "relaxed_in": "r²SCAN", "starting_structure": "a calculated one from the Alexandria database"}, "values": {"unscreened_plasma_energy_of_free_electrons_eV": 3.25, "least_unscreened_plasma_energy_over_polarisations_eV": 2.36, "polarisation_of_plasmon_and_onset": "along c", "lowest_plasmon_eV": 16.6, "interband_onset_eV": null, "reflectance_percent": {"450 nm": 49, "550 nm": 51, "633 nm": 56, "650 nm": 57}, "permittivity_at_633_nm": {"ε1": -4.2, "ε2": 17}, "interband_ε2": {"0.5 eV": 90, "0.75 eV": 57, "1 eV": 37, "1.25 eV": 29, "1.5 eV": 24, "2 eV": 16, "3 eV": 11, "5 eV": 7.9}, "plasmonic_quality_−ε1/ε2_at_633_nm": 0.25, "colour_CIELAB": {"L*": 77, "a*": 3, "b*": 4, "C*": 5}, "sunlight_absorbed_by_an_opaque_piece_percent": 40, "daylight_through_a_10_nm_film_percent": 30, "width_of_hyperbolic_range_eV": 0.0, "absorption_of_a_small_sphere_in_water_um2_per_um3": {"400 to 700 nm": 19, "700 to 1350 nm": 5.5}, "mean_interband_ε2_from_800_to_2500_nm": 43}, "ground_state": {"method": "r²SCAN", "program": "dft", "energy_above_hull_meV_per_atom": 110, "magnetic_order": "none"}, "notes_on_the_results": {"notes": ["The free electrons' plasma energy is 3.25 eV (3.0 along a, 2.4 along b and 4.1 along c). The plasmon is given for light polarised along c, where the crystal conducts best. That polarisation's ε₁ first rises through zero at 2.41 eV, but with an ε₂ of 14 that is too damped to count as a plasmon. The lowest zero that is sharp, or has little loss, is the plasmon at 16.60 eV.", "For light polarised along c, the ε₂ of the transitions between bands is already over 1 at 0.3 eV, the lowest energy that is looked at, so no onset is given. A clear window, in which it stays under 1 just above the plasmon, is looked for only where the plasmon lies under 5 eV.", "At 633 nm, depending on the polarisation, it reflects 54% along a, 59% along b and 56% along c, a contrast of 5 points.", "The absorption of a small sphere of it in water has no strong, clear peak between 0.5 and 5 eV, but rises to 54 μm² per μm³ by 5 eV. The sphere's plasmon needs ε₁ near −3.5 and a small ε₂.", "From 2.35 eV to 3.77 eV, ε₁ is negative for one polarisation and positive for another, and that is the widest of several such stretches. But to count as hyperbolic it has to be larger in size than ε₂ in both, and no such range is 0.05 eV wide. Within that stretch it comes nearest at 3.08 eV, where ε is 2.5 + 12i along a, −2.4 + 8.7i along b and −2.5 + 12i along c."]}, "run_times": {"this_property": ["r²SCAN single point with independent-particle optics (20 atoms, 192 k-points, 96-point k-mesh for the optics, 341 bands, k·p interpolation between the k-points): 84 s on 16 vCPUs (AMD EPYC)."]}}